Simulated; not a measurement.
{"formula": "Ca3Cu8Ag", "space_group": "R3m", "property": "plasma frequency and Fermi velocity", "method": {"name": "r²SCAN", "program": "The DFT code and BoltzTraP2 26.3.1", "known_error": "In our tests on 28 metals, its plasma frequencies missed the measured ones by 13% in the median and were mostly too high, most of all in the magnets Fe and FeSn, at 1.7 and 2.6 times the measured."}, "notes": ["BoltzTraP2 interpolated the bands from 2128 irreducible k-points. The sums over the Fermi surface are at 300 K, without spin–orbit coupling. The plasma frequency is Drude's, unscreened. All electrons are taken to have one mean free path λ, which isn't calculated. Correlations that make electrons heavier are left out."], "structure": {"cell": {"a": 5.137, "c": 25.201}, "sites": [["Ca", "3a", 0, 0, 0], ["Ca", "3a", 0, 0, 0.1294], ["Ca", "3a", 0, 0, 0.5141], ["Cu", "3a", 0, 0, 0.318], ["Cu", "3a", 0, 0, 0.8184], ["Cu", "9b", 0.1674, 0.8326, 0.4003], ["Cu", "9b", 0.1689, 0.8311, 0.9028], ["Ag", "3a", 0, 0, 0.6347]], "relaxed_in": "r²SCAN", "starting_structure": "a calculated one from the Alexandria database"}, "values": {"plasma_frequency_eV": 4.08, "rms_fermi_velocity_1e5_m_per_s": 4.47, "resistivity_times_mean_free_path_1e-16_ohm_m2": 15.2, "lowest_plasma_frequency_eV": 3.89, "highest_plasma_frequency_eV": 4.44, "resistivity_times_mean_free_path_along_best_axis_1e-16_ohm_m2": 13.8, "resistivity_times_mean_free_path_along_worst_axis_1e-16_ohm_m2": 16.1}, "ground_state": {"method": "r²SCAN", "program": "dft", "energy_above_hull_meV_per_atom": 70, "magnetic_order": "none"}, "notes_on_the_results": {"notes": ["The plasma frequency is 3.89 eV in the ab plane and 4.44 along c, with a root mean square of 4.08. On their own k-mesh, these sums have 0.51 states per eV and atom at the Fermi level.", "The resistivity times λ is 16.1 × 10⁻¹⁶ Ω m² in the ab plane and 13.8 along c, with a harmonic mean of 15.2."]}, "run_times": {"this_property": ["r²SCAN single point with band energies (12 atoms, 256 k-points, bands at 58 k-points): 69 s on 4 vCPUs (Intel Xeon).", "r²SCAN single point with band energies, 11 runs (12 atoms, 256 k-points): from 19 s (bands at 290 k-points) to 2.4 min (bands at 710 k-points) on 16 vCPUs, summing to 12 min.", "BoltzTraP2, band interpolation and Boltzmann transport, 5 runs (12 atoms, 7 bands): from 8 s (132 irreducible k-points) to 29 s (2,128 irreducible k-points) on 4 vCPUs (AMD EPYC), summing to 64 s.", "Together these used 3.5 vCPU-hours."]}}